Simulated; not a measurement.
{"formula": "MgCrSe2", "space_group": "P4/mmm", "property": "magnetocrystalline anisotropy and orbital moments", "method": {"name": "r²SCAN with spin–orbit coupling, in the projected form, by second variation, summed by tetrahedra", "program": "dft", "known_error": "On 20 ferromagnetic metals in our tests, given their measured structures and orders, it had the measured easy direction for 16 and the anisotropy constant within a factor of two for 10, but another order can reverse its sign. r²SCAN has no unique form for spins that can tilt. On 60 random magnets with small cells, in the DFT code but with smearing, older PAW data and coarser k-meshes, the spin–orbit part in its multicollinear form, which we trust less, differed from the projected form's by a median of 21%, and had the other sign for 6. In the projected form, second variation came within 10% of self-consistent runs for 56 of the 58 of those that had both."}, "notes": ["In the calculated order, spins are opposed in all of the Cr–Cr pairs at 3.81 Å and in none at 5.40 Å. The real crystal's pattern can be another.", "The anisotropy is for 0 K, and includes the dipolar energy. We haven't tested the orbital moments against measurements.", "An element's sites are numbered as they come in the structure.", "The remaining notes are on the crystal's structure and ground state.", "Without a U, r²SCAN can turn an insulating sulfide or selenide with moments into a metal, as r²SCAN did GaV₄S₈ in our tests, though most such metals had no gap in HSE06 either.", "r²SCAN can give a metal moments that are too large, or that the real one lacks, and can choose the wrong order.", "r²SCAN puts the magnetic metals Cr, Fe and Co too low in energy beside many of their compounds, so this crystal's energy above the hull may be too high."], "caution": "The crystal's structure or ground state is in some doubt; see the notes after the results.", "structure": {"cell": {"a": 3.815, "c": 5.395}, "sites": [["Mg", "1a", 0, 0, 0], ["Cr", "1d", 0.5, 0.5, 0.5], ["Se", "1b", 0, 0, 0.5], ["Se", "1c", 0.5, 0.5, 0]], "relaxed_in": "r²SCAN", "starting_structure": "a calculated one from the Alexandria database"}, "values": {"anisotropy_constant_MJ_per_m3": 0.17, "anisotropy_energy_meV_per_magnetic_atom": 0.083, "easy_axis": "c", "direction_is_clear_of_the_k_point_error": true, "orbital_moments_μB": {"spins along c": {"Cr": -0.004, "Se2": 0.0}, "spins along a": {"Cr": -0.003, "Se2": 0.004}}}, "ground_state": {"method": "r²SCAN", "program": "dft", "energy_above_hull_meV_per_atom": 27, "magnetic_order": "antiferromagnetic"}, "notes_on_the_results": {"notes": ["Spin–orbit coupling is added to the collinear state by second variation. In r²SCAN the spin moments within atomic spheres are Cr ±3.68, Se2 ±0.04 μB.", "The easy axis is c. Spins at right angles to it, along a, cost 0.083 meV per magnetic atom more, so K = 0.169 MJ/m³, to within about 0.007 from the k-points and how they are summed.", "In meV per magnetic atom, the energy along a less that along c is made of +0.048 from spin–orbit coupling in second variation with smearing, +0.001 from removing the smearing and +0.034 from the dipolar fields between the atoms (without a sample's shape). Half the change in each element's spin–orbit energy is Mg +0.000, Cr −0.006, Se +0.052. That splits what two elements cause together equally between them, and would add up to the first part if second order were exact.", "Orbital moments are means over a site's atoms, projected on orthogonalised (Löwdin) atomic orbitals, in second variation, and positive where parallel to the atom's spin.", "The dipolar part is summed over the spin density of the run without spin–orbit coupling. It leaves out each atom's field on itself, taking an atom to be all the points that lie nearest to it.", "In its projected form, r²SCAN sees the spin density only along the direction that is being tested, so a tilt of the spins away from that direction has no exchange field.", "The finest k-mesh has 2,000 points. The directions' energies are summed on it by tetrahedra, which have no smearing but converge more slowly with the k-mesh. The density, the spin and orbital moments and the elements' shares have a Gaussian smearing of 0.1 eV. The PAW data and the cutoff, of 528 eV, are the defaults of the DFT code.", "The remaining notes are on the crystal's structure and ground state.", "The Cr ions lie on a symmetry axis and, by a rough count from the net moment, may have their d level partly filled, and no run started from a Jahn–Teller distortion that alternates from ion to ion. So r²SCAN could have missed a gap that needs such a distortion, or an order of the orbitals or charges."]}, "run_times": {"this_property": ["r²SCAN single point (8 atoms, 250 k-points, spin-polarised): 10 s on 4 vCPUs (Intel Xeon).", "NumPy and SciPy, dipolar sum over the spin density: 2 s on 4 vCPUs (Intel Xeon).", "r²SCAN single point with force-theorem magnetic anisotropy, continued from the converged state (8 atoms, 250 k-points, 2,000-point k-mesh for the non-self-consistent bands, spin-polarised): 1.7 min on 4 vCPUs (Intel Xeon).", "Together these used 7.7 vCPU-minutes."]}}